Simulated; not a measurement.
{"formula": "Ca2Ru2Al", "space_group": "Immm", "property": "Mössbauer parameters", "of": {"nucleus": "99Ru"}, "method": {"name": "r²SCAN", "program": "dft", "known_error": "In our tests its isomer shifts missed 11 measured ones by 0.06 mm/s on average, of a range of 1.9."}, "notes": ["The parameters are for atoms at rest. Velocities are for the γ ray of 89.4 keV. The coupling is eQVzz, for the excited level's tabulated quadrupole moment Q of +231 mb (Stone, IAEA, INDC(NDS)-0833, 2021).", "The isomer shift is against Ru metal, from the density at the nucleus by a straight line that is fitted to the measured shifts of 11 sites. Four of those are complex ions, which we calculated in salts of our own choice. We haven't compared this nucleus's calculated couplings with measured ones."], "structure": {"cell": {"a": 4.305, "b": 5.116, "c": 9.482}, "sites": [["Ca", "4i", 0, 0, 0.3009], ["Ru", "4g", 0, 0.2664, 0], ["Al", "2b", 0, 0.5, 0.5]], "relaxed_in": "r²SCAN", "starting_structure": "a calculated one from the Alexandria database"}, "values": {"sites": {"Ru": {"isomer_shift_mm_per_s": 0.09, "quadrupole_coupling_mm_per_s": 0.76, "Vzz_1e21_V_per_m2": 9.83, "asymmetry": 0.27, "Vzz_axis": "along b (towards a neighbouring Ru)"}}}, "ground_state": {"method": "r²SCAN", "program": "dft", "energy_above_hull_meV_per_atom": 89, "magnetic_order": "none"}, "notes_on_the_results": {"notes": ["By Löwdin's projections, Ru's d orbitals hold 7.54 electrons, and dxy + dx²−y² − (dxz + dyz)/2 − dz² is +0.50, with z along the axis of Vzz. These counts move charge from anions to cations, so they compare only between sites with like neighbours, and to about 0.03 electron. A positive imbalance makes Vzz more positive, but uneven p orbitals, which aren't counted, often outweigh it."]}, "run_times": {"this_property": ["r²SCAN single point with electric field gradients (5 atoms, 4,000 k-points): 14 s on 16 vCPUs (AMD EPYC).", "r²SCAN single point with electric field gradients (5 atoms, 2,000 k-points): 26 s on 4 vCPUs (Intel Xeon).", "r²SCAN single point (5 atoms, 864 k-points): 25 s on 4 vCPUs (Intel Xeon).", "Together these used 7.1 vCPU-minutes."]}}